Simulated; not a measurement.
{"series": "The ions of Ru(PF3)ₙ, in the gas", "what_changes": "the number of PF3 ligands, n", "about": "These values are gathered from the members' own records, and the series may have further members that aren't given here. A pair of members is compared in the methods that have both. The methods disagree on it if two put it in opposite orders, each by more than any stated margin, and it's otherwise too close to tell if one is within that margin. Signs are counted likewise. A percentage is null where the mean size is within the margin. Agreement between methods doesn't show that they're right.", "quantities": [{"quantity": "the vertical ionisation energy, in eV", "methods_and_checks": ["Single points in PySCF, in a triple-zeta basis with diffuse functions (quadruple zeta for CCSD(T)), on ωB97X-D3(BJ) structures, with a shared spin–orbit shift and, unless the value is vertical, zero-point energy. A member may never have been made. The check that follows covers only the members that are marked as within it. On 24 measured vertical ionisation energies of transition metals' compounds (d⁰ and d¹⁰ halides and oxides, metallocenes and two carbonyls), ωB97M-V is off by a mean of 0.22 eV (2.3%), which passes the limit of 5% that was set beforehand, as do its trends."], "members": [{"member": "Ru(PF3)2", "note": "The methods disagree on the spin of Ru(PF3)2: the singlet is lower in r²SCAN-D4 and B2GP-PLYP-D3(BJ), by up to 0.31 eV. The relaxed Ru(PF3)2 is taken as the triplet in every method.", "ωB97M-V": 7.7, "PBE0-D3(BJ)": 7.79, "r²SCAN-D4": 7.74, "B2GP-PLYP-D3(BJ)": 7.89}, {"member": "Ru(PF3)3", "note": "The triplet of Ru(PF3)3 lies too close to its singlet to be sure of its spin.", "ωB97M-V": 8.45, "PBE0-D3(BJ)": 8.44, "r²SCAN-D4": 8.35, "B2GP-PLYP-D3(BJ)": 8.8}, {"member": "Ru(PF3)4", "ωB97M-V": 8.51, "PBE0-D3(BJ)": 8.46, "r²SCAN-D4": 8.36, "B2GP-PLYP-D3(BJ)": 8.83}, {"member": "Ru(PF3)5", "ωB97M-V": 9.09, "PBE0-D3(BJ)": 9.02, "r²SCAN-D4": 8.86, "B2GP-PLYP-D3(BJ)": 9.38}], "agreement": {"margin": 0.05, "all methods": {"on_each_member's_sign": {"agree": 4, "disagree": 0}, "on_each_pair's_order": {"agree": 5, "disagree": 0, "too_close_to_tell": 1}}, "PBE0-D3(BJ) against ωB97M-V": {"on_each_member's_sign": {"agree": 4, "disagree": 0}, "on_each_pair's_order": {"agree": 5, "disagree": 0, "too_close_to_tell": 1}, "mean_difference": -0.01, "mean_absolute_difference_as_percent_of_the_mean_size": 0.7, "mean_absolute_difference_in_changes_between_members_as_percent_of_their_mean_size": 12.3}, "r²SCAN-D4 against ωB97M-V": {"on_each_member's_sign": {"agree": 4, "disagree": 0}, "on_each_pair's_order": {"agree": 5, "disagree": 0, "too_close_to_tell": 1}, "mean_difference": -0.11, "mean_absolute_difference_as_percent_of_the_mean_size": 1.5, "mean_absolute_difference_in_changes_between_members_as_percent_of_their_mean_size": 20.3}, "B2GP-PLYP-D3(BJ) against ωB97M-V": {"on_each_member's_sign": {"agree": 4, "disagree": 0}, "on_each_pair's_order": {"agree": 5, "disagree": 0, "too_close_to_tell": 1}, "mean_difference": 0.288, "mean_absolute_difference_as_percent_of_the_mean_size": 3.4, "mean_absolute_difference_in_changes_between_members_as_percent_of_their_mean_size": 12.1}}}, {"quantity": "the adiabatic ionisation energy, in eV", "methods_and_checks": ["Single points in PySCF, in a triple-zeta basis with diffuse functions (quadruple zeta for CCSD(T)), on ωB97X-D3(BJ) structures, with a shared spin–orbit shift and, unless the value is vertical, zero-point energy. A member may never have been made. Each ion has the lowest form that any start reached. Other isomers weren't searched for, and may lie lower. The check that follows covers only the members that are marked as within it. On 23 measured adiabatic ionisation energies of transition metals' compounds (small oxides, carbonyls, Cp compounds and three monofluorides), ωB97M-V is off by a mean of 0.22 eV (2.9%), which passes the limit of 5% that was set beforehand, as do its trends."], "members": [{"member": "Ru(PF3)2", "note": "The methods disagree on the spin of Ru(PF3)2: the singlet is lower in r²SCAN-D4 and B2GP-PLYP-D3(BJ), by up to 0.31 eV. The relaxed Ru(PF3)2 is taken as the triplet in every method.", "ωB97M-V": 7.13, "PBE0-D3(BJ)": 7.17, "r²SCAN-D4": 7.17, "B2GP-PLYP-D3(BJ)": 7.22}, {"member": "Ru(PF3)3", "note": "The triplet of Ru(PF3)3 lies too close to its singlet to be sure of its spin.", "ωB97M-V": 7.24, "PBE0-D3(BJ)": 7.3, "r²SCAN-D4": 7.38, "B2GP-PLYP-D3(BJ)": 7.66}, {"member": "Ru(PF3)4", "ωB97M-V": 7.39, "PBE0-D3(BJ)": 7.43, "r²SCAN-D4": 7.5, "B2GP-PLYP-D3(BJ)": 7.82}, {"member": "Ru(PF3)5", "ωB97M-V": 7.77, "PBE0-D3(BJ)": 7.72, "r²SCAN-D4": 7.65, "B2GP-PLYP-D3(BJ)": 8.01}], "agreement": {"margin": 0.05, "all methods": {"on_each_member's_sign": {"agree": 4, "disagree": 0}, "on_each_pair's_order": {"agree": 6, "disagree": 0}}, "PBE0-D3(BJ) against ωB97M-V": {"on_each_member's_sign": {"agree": 4, "disagree": 0}, "on_each_pair's_order": {"agree": 6, "disagree": 0}, "mean_difference": 0.0225, "mean_absolute_difference_as_percent_of_the_mean_size": 0.6, "mean_absolute_difference_in_changes_between_members_as_percent_of_their_mean_size": 15.9}, "r²SCAN-D4 against ωB97M-V": {"on_each_member's_sign": {"agree": 4, "disagree": 0}, "on_each_pair's_order": {"agree": 6, "disagree": 0}, "mean_difference": 0.0425, "mean_absolute_difference_as_percent_of_the_mean_size": 1.4, "mean_absolute_difference_in_changes_between_members_as_percent_of_their_mean_size": 41.1}, "B2GP-PLYP-D3(BJ) against ωB97M-V": {"on_each_member's_sign": {"agree": 4, "disagree": 0}, "on_each_pair's_order": {"agree": 6, "disagree": 0}, "mean_difference": 0.295, "mean_absolute_difference_as_percent_of_the_mean_size": 4.0, "mean_absolute_difference_in_changes_between_members_as_percent_of_their_mean_size": 58.0}}}, {"quantity": "the adiabatic electron affinity, in eV", "methods_and_checks": ["Single points in PySCF, in a triple-zeta basis with diffuse functions (quadruple zeta for CCSD(T)), on ωB97X-D3(BJ) structures, with a shared spin–orbit shift and, unless the value is vertical, zero-point energy. A member may never have been made. Each ion has the lowest form that any start reached. Other isomers weren't searched for, and may lie lower. The check that follows covers only the members that are marked as within it. On 36 measured adiabatic electron affinities of transition metals' compounds (mostly oxides and carbonyls, with only two halides), ωB97M-V is off by a mean of 0.20 eV (9.8%), which passes the limit of 12% that was set beforehand, as do its trends."], "members": [{"member": "Ru(PF3)2", "note": "The methods disagree on the spin of Ru(PF3)2: the singlet is lower in r²SCAN-D4 and B2GP-PLYP-D3(BJ), by up to 0.31 eV. The relaxed Ru(PF3)2 is taken as the triplet in every method.", "ωB97M-V": 1.9, "PBE0-D3(BJ)": 1.91, "r²SCAN-D4": 1.96, "B2GP-PLYP-D3(BJ)": 2.2}, {"member": "Ru(PF3)3", "note": "The triplet of Ru(PF3)3 lies too close to its singlet to be sure of its spin.", "ωB97M-V": 2.54, "PBE0-D3(BJ)": 2.54, "r²SCAN-D4": 2.58, "B2GP-PLYP-D3(BJ)": 2.65}, {"member": "Ru(PF3)4", "ωB97M-V": 2.9, "PBE0-D3(BJ)": 2.92, "r²SCAN-D4": 2.96, "B2GP-PLYP-D3(BJ)": 3.0}, {"member": "Ru(PF3)5", "ωB97M-V": 1.29, "PBE0-D3(BJ)": 1.36, "r²SCAN-D4": 1.46, "B2GP-PLYP-D3(BJ)": 1.34}], "agreement": {"margin": 0.05, "all methods": {"on_each_member's_sign": {"agree": 4, "disagree": 0}, "on_each_pair's_order": {"agree": 6, "disagree": 0}}, "PBE0-D3(BJ) against ωB97M-V": {"on_each_member's_sign": {"agree": 4, "disagree": 0}, "on_each_pair's_order": {"agree": 6, "disagree": 0}, "mean_difference": 0.025, "mean_absolute_difference_as_percent_of_the_mean_size": 1.2, "mean_absolute_difference_in_changes_between_members_as_percent_of_their_mean_size": 4.0}, "r²SCAN-D4 against ωB97M-V": {"on_each_member's_sign": {"agree": 4, "disagree": 0}, "on_each_pair's_order": {"agree": 6, "disagree": 0}, "mean_difference": 0.0825, "mean_absolute_difference_as_percent_of_the_mean_size": 3.8, "mean_absolute_difference_in_changes_between_members_as_percent_of_their_mean_size": 7.1}, "B2GP-PLYP-D3(BJ) against ωB97M-V": {"on_each_member's_sign": {"agree": 4, "disagree": 0}, "on_each_pair's_order": {"agree": 6, "disagree": 0}, "mean_difference": 0.14, "mean_absolute_difference_as_percent_of_the_mean_size": 6.5, "mean_absolute_difference_in_changes_between_members_as_percent_of_their_mean_size": 13.9}}}, {"quantity": "the peak of the total cross section for ionisation by electrons, in Å²", "methods_and_checks": ["The binary-encounter-Bethe (BEB) model, on PySCF's Hartree–Fock orbitals with its threshold moved to DFT's ionisation energy, or on G₀W₀'s levels from ωB97X-D3(BJ). Both have core potentials beyond Ne. On 1 measured peak cross section of a transition metal's compound, BEB on Hartree–Fock's levels is off by 0.30 Å² (2.0%), but that is too few to judge."], "members": [{"member": "Ru(PF3)2", "note": "The methods disagree on the spin of Ru(PF3)2: the singlet is lower in r²SCAN-D4 and B2GP-PLYP-D3(BJ), by up to 0.31 eV. The relaxed Ru(PF3)2 is taken as the triplet in every method.", "BEB on Hartree–Fock's levels": 15.4, "BEB on G₀W₀'s levels": 18.7}, {"member": "Ru(PF3)3", "note": "The triplet of Ru(PF3)3 lies too close to its singlet to be sure of its spin.", "BEB on Hartree–Fock's levels": 19.7, "BEB on G₀W₀'s levels": 24.0}, {"member": "Ru(PF3)4", "BEB on Hartree–Fock's levels": 23.9, "BEB on G₀W₀'s levels": 29.3}, {"member": "Ru(PF3)5", "BEB on Hartree–Fock's levels": 28.0, "BEB on G₀W₀'s levels": 34.2}], "agreement": {"BEB on G₀W₀'s levels against BEB on Hartree–Fock's levels": {"on_each_member's_sign": {"agree": 4, "disagree": 0}, "on_each_pair's_order": {"agree": 6, "disagree": 0}, "mean_difference": 4.8, "mean_absolute_difference_as_percent_of_the_mean_size": 22.1, "mean_absolute_difference_in_changes_between_members_as_percent_of_their_mean_size": 23.3}}}, {"quantity": "the mean static electronic polarisability, in Å³", "methods_and_checks": ["ωB97M-V without its VV10 term, in PySCF, with all electrons in x2c-TZVPPall and diffuse functions. The polarisability is the electronic part alone, from the dipole in small static fields. The check that follows covers only the members that are marked as within it. On 16 measured polarisabilities (of hydrides, halides, three metallocenes and OsO4), ωB97M-V is off by a mean of 0.31 Å³ (3.6%), which passes the limit of 6% that was set beforehand, as do its trends."], "members": [{"member": "Ru(PF3)2", "note": "The methods disagree on the spin of Ru(PF3)2: the singlet is lower in r²SCAN-D4 and B2GP-PLYP-D3(BJ), by up to 0.31 eV. The relaxed Ru(PF3)2 is taken as the triplet in every method.", "ωB97M-V": 12.7}, {"member": "Ru(PF3)3", "note": "The triplet of Ru(PF3)3 lies too close to its singlet to be sure of its spin.", "ωB97M-V": 16.3}, {"member": "Ru(PF3)4", "ωB97M-V": 19.7}, {"member": "Ru(PF3)5", "ωB97M-V": 22.3}]}]}